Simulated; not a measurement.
{"formula": "C5H8O4", "space_group": "C2/c", "property": "orbital make-up of the electronic states", "method": {"name": "r²SCAN+rVV10, with Löwdin's projections of the states", "program": "our DFT code", "known_error": "In our tests on 61 crystals, our DFT code and VASP agreed within 0.05 eV on a centre and 1 point on a share nine times in ten, but another choice of orbitals often changes a share by 10 to 60% of itself, and typically moves a centre by 0.1 eV, or by 0.3 for an early metal's d and 0.7 for a metal's p."}, "notes": ["Our DFT code projects the states on free atoms' orbitals, made orthogonal by Löwdin's method, and our own script averages over energy, so counts and shares are approximate.", "A shell's centre is the mean energy of the middle 80% of its filled states, over all its element's atoms, and its marks are the means around their 10% and 90% points. Its count includes its share of the bonds, so a formally empty shell has one too.", "What a shell has below the lowest energy that is counted, as in the 2s bands of N, O and F, is left out, so its count can be short.", "Energies are from the valence-band top, and states are counted down to −12 eV. A shell may have gaps between its marks, so its centre is a mean and needn't be a level. Weight in a distant band can pull a mark far out, and the centre too.", "The shares of the highest filled and the lowest empty state are means over any states that are degenerate with them. Those within 0.3 eV can differ, since a flatter band nearby can outweigh that state.", "The rest of the states lies in shells that aren't named, such as most elements' outer s, or in no orbital, as between the atoms.", "The remaining notes are on the crystal's structure and ground state.", "In a crystal of molecules, the gap in r²SCAN+rVV10 was typically 35 to 45% narrower than by G₀W₀ in our tests."], "structure": {"cell": {"a": 12.894, "b": 4.631, "c": 9.33, "beta": 100.76}, "sites": [["C", "4e", 0, 0.1436, 0.25], ["C", "8f", 0.0801, 0.049, 0.6956], ["C", "8f", 0.1547, 0.0961, 0.1142], ["H", "8f", 0.0394, 0.2845, 0.3376], ["H", "8f", 0.0395, 0.2122, 0.6197], ["H", "8f", 0.1261, 0.1732, 0.7846], ["H", "8f", 0.2147, 0.4626, 0.953], ["O", "8f", 0.1352, 0.3251, 0.0475], ["O", "8f", 0.2414, 0.0537, 0.614]], "relaxed_in": "r²SCAN+rVV10", "starting_structure": "a measured one from the Crystallography Open Database"}, "values": {"filled_shells": {"C 2p": {"electrons_per_atom": 2.5, "centre_eV": -4.17, "lower_mark_eV": -7.7, "upper_mark_eV": -1.6}, "H 1s": {"electrons_per_atom": 0.6, "centre_eV": -4.51, "lower_mark_eV": -9.1, "upper_mark_eV": -1.5}, "O 2p": {"electrons_per_atom": 4.7, "centre_eV": -3.31, "lower_mark_eV": -7.8, "upper_mark_eV": -0.4}}, "shares_within_0.3_eV_of_the_valence_band_top_percent": {"O 2p": 78, "C 2p": 17, "H 1s": 2, "the rest": 3}, "shares_within_0.3_eV_of_the_conduction_band_bottom_percent": {"C 2p": 53, "O 2p": 30, "H 1s": 10, "the rest": 7}, "shares_of_the_highest_filled_state_percent": {"O 2p": 76, "C 2p": 20, "H 1s": 2, "the rest": 3}, "shares_of_the_lowest_empty_state_percent": {"C 2p": 54, "O 2p": 30, "H 1s": 9, "the rest": 7}}, "ground_state": {"method": "r²SCAN+rVV10", "program": "our DFT code", "energy_above_hull_meV_per_atom": 118, "magnetic_order": "none"}, "notes_on_the_results": {"notes": ["The remaining notes are on the crystal's structure and ground state.", "Its volume ends 12% smaller and its cell's c ends 7% shorter than in the measured structure from which it began. The calculation leaves out thermal and zero-point expansion."]}, "run_times": {"this_property": ["Our DFT code, r²SCAN+rVV10 single point with density of states (34 atoms, 108 k-points, 1,014-point k-mesh for the density of states): 35 s on 16 vCPUs (AMD EPYC)."]}}